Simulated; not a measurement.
{"formula": "ZrIr2", "space_group": "Fd-3m", "property": "Mössbauer parameters", "of": {"nucleus": "193Ir"}, "method": {"name": "r²SCAN", "program": "dft", "known_error": "These runs use's own PAW data, which differ from the ground state's."}, "notes": ["Spin–orbit coupling is left out, which can move the gradients at and beside Ir. In our tests it moved some heavy elements' by next to nothing, and Bi's in Bi₂Se₃ by over half.", "The remaining notes are on the crystal's structure and ground state.", "A real form can lie above another if it is made at high pressure or temperature. DFT can also misrank two forms, as r²SCAN puts rutile above anatase, and hcp Co above bcc."], "structure": {"origin_choice": 2, "cell": {"a": 7.385}, "sites": [["Zr", "8a", 0.125, 0.125, 0.125], ["Ir", "16d", 0.5, 0.5, 0.5]], "relaxed_in": "r²SCAN", "starting_structure": "a measured one from the Crystallography Open Database"}, "values": {"sites": {"Ir": {"isomer_shift_mm_per_s": 0.99, "quadrupole_splitting_mm_per_s": -3.3, "Vzz_1e21_V_per_m2": -21.4, "asymmetry": 0, "Vzz_axis": "along ⟨111⟩"}}}, "ground_state": {"method": "r²SCAN", "program": "dft", "energy_above_hull_meV_per_atom": 117, "magnetic_order": "none"}, "notes_on_the_results": {"notes": ["The parameters are for atoms at rest. Velocities are for the γ ray of 73 keV. The splitting has the sign of eQVzz, for the ground level's tabulated quadrupole moment Q of +751 mb (Stone, IAEA, INDC(NDS)-0833, 2021).", "By Löwdin's projections in the DFT code, Ir's d orbitals hold 7.92 electrons, and dxy + dx²−y² − (dxz + dyz)/2 − dz² is +0.18, with z along the axis of Vzz. These counts move charge from anions to cations, so they compare only between sites with like neighbours, and to about 0.03 electron. A positive imbalance makes Vzz more positive, but uneven p orbitals, which aren't counted, often outweigh it.", "The isomer shift is against Ir metal, from the density at the nucleus by a straight line that is fitted to the measured shifts of 7 sites. So few sites make the known error itself unsure, and five of them are complex ions, which we calculated in salts of our own choice.", "The remaining notes are on the crystal's structure and ground state.", "The crystal lies 117 meV per atom above another structure of this formula, one from Alexandria in space group I4_1/amd."]}, "run_times": {"this_property": ["r²SCAN single point with electric field gradients (6 atoms, 16×16×16 k-mesh): 37 s on 4 vCPUs (Intel Xeon).", "r²SCAN single point with electric field gradients on a coarser k-mesh as a check (6 atoms, 12×12×12 k-mesh): 20 s on 4 vCPUs (Intel Xeon).", "r²SCAN single point (6 atoms, 1,024 k-points): 7 s on 4 vCPUs (AMD EPYC).", "Together these used 4.3 vCPU-minutes."]}}